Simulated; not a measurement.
{"formula": "K2NaLiI4", "space_group": "Imma", "property": "relaxed structure and formation energy", "method": {"name": "r²SCAN+rVV10", "program": "our DFT code"}, "notes": ["A learned potential took the relaxation's first steps, and DFT finished it. No distortion of lower symmetry was looked for, except any that an order of spins or orbitals brings, so the crystal may be unstable against one.", "The values with spin–orbit coupling rest on a further run, with no atom moved. All the others leave it out. In our tests on six compounds, our DFT code and VASP differed by 0.01 eV per atom on average in the coupling's effect on the formation energy.", "The hull is built from a list of measured and predicted phases of these elements, in the same method. Most of those were relaxed by a learned potential and then loosely by DFT, which in a few left the potential's cell as it was.", "A label such as K1 counts that element's sites, in the structure's order.", "The formation energy is relative to bcc K, bcc Na, bcc Li and solid I₂.", "Our list of phases has no other structure of this formula, so none was compared.", "The gap of a halide in r²SCAN+rVV10 is typically 25 to 35% too narrow, by our tests.", "With spin–orbit coupling a gap in r²SCAN+rVV10 is usually too narrow, so it needn't be nearer the real one than the gap without."], "structure": {"cell": {"a": 9.298, "b": 9.395, "c": 13.205}, "sites": [["K", "4a", 0, 0, 0], ["K", "4c", 0.25, 0.25, 0.25], ["Na", "4b", 0, 0, 0.5], ["Li", "4d", 0.25, 0.25, 0.75], ["I", "8h", 0, 0.0258, 0.7425], ["I", "8i", 0.2344, 0.25, 0.514]], "relaxed_in": "r²SCAN+rVV10", "before_relaxation": {"source": "a calculated one from the Alexandria database", "space_group": "Imma", "cell": {"a": 9.46, "b": 9.577, "c": 13.435}, "sites": [["K", "4a", 0, 0, 0], ["K", "4c", 0.25, 0.25, 0.25], ["Na", "4b", 0, 0, 0.5], ["Li", "4d", 0.25, 0.25, 0.75], ["I", "8h", 0, 0.0271, 0.7425], ["I", "8i", 0.234, 0.25, 0.5157]]}}, "values": {"formation_energy_eV_per_atom": -1.531, "energy_above_hull_meV_per_atom": 26, "cohesive_energy_eV_per_atom": 2.83, "band_gap_eV": 4.49, "gap_is_direct": true, "least_direct_gap_eV": 4.49, "density_g_per_cm3": 3.55, "volume_Å3_per_atom": 36.05, "magnetic_order": "none", "formation_energy_with_spin_orbit_eV_per_atom": -1.516, "band_gap_with_spin_orbit_eV": 4.18, "least_direct_gap_with_spin_orbit_eV": 4.18, "dimensions_of_bonding": 3, "is_polar": false, "nearest_neighbours_Å": {"Li–I": 3.12, "Na–I": 3.21, "K–I": 3.41}, "neighbours": {"K1": "6 I at 3.41 Å [KI₆ octahedron, angles 84 to 96°]", "K2": "6 I (4 at 3.48 and 2 at 3.49 Å) [KI₆ octahedron, angles 84 to 96°]", "Na": "6 I at 3.21 Å [NaI₆ octahedron, angles 84 to 96°]", "Li": "6 I (2 at 3.12 and 4 at 3.14 Å) [LiI₆ octahedron, angles 84 to 96°]", "I1": "2 Li at 3.14 Å, 1 Na at 3.21 Å and 3 K (1 at 3.41 and 2 at 3.48 Å)", "I2": "1 Li at 3.12 Å, 2 Na at 3.21 Å and 3 K (2 at 3.41 and 1 at 3.49 Å)"}, "lowest_mixture_of_other_formulas": [{"formula": "K2LiI3", "space_group": "Pnma", "share_of_atoms": 0.75, "formation_energy_eV_per_atom": -1.585, "structure_is_from": "Alexandria"}, {"formula": "NaI", "space_group": "Fm-3m", "share_of_atoms": 0.25, "formation_energy_eV_per_atom": -1.472, "structure_is_from": "the Materials Project"}], "energy_above_that_mixture_meV_per_atom": 26}, "notes_on_the_results": {"notes": ["Through its 6 I, Na shares edges with 2 Na and 4 Li. Through its 6 I, Li shares edges with 4 Na and 2 Li. That count leaves out K.", "No moments survive from a start with parallel spins.", "The band gap is direct, at Γ."], "on_the_method": {"known_error": "On compounds with a large volume per atom in our tests, it missed measured formation enthalpies by 0.06 eV per atom and volumes by 1.7% on average. Its competing phases and elements may have used any of our builds. Put on one zero, their energies agreed within 0.13 meV per atom in nine of ten, but about one magnetic run in fifty ended in another state."}}, "run_times": {"relaxation_and_ground_state": ["The learned potential PET-MAD, first guess at the structure, which DFT may not use (16 atoms): 12 s on 4 vCPUs (AMD EPYC).", "Our DFT code, r²SCAN+rVV10 single point, 2 runs (16 atoms, 16 k-points): 19 s and 21 s (spin-polarised) on 4 vCPUs (Intel Xeon).", "Our DFT code, r²SCAN+rVV10 relaxation, 2 runs (16 atoms): 11 s (72 k-points, 2 steps) and 14 s (16 k-points, 5 steps) on 16 vCPUs (Intel Xeon).", "Our DFT code, r²SCAN+rVV10 single point with band energies (16 atoms, 16 k-points, bands at 55 k-points): 18 s on 16 vCPUs (Intel Xeon).", "Our DFT code, r²SCAN+rVV10 single point with band energies (16 atoms, 16 k-points, bands at 4 k-points): 20 s on 4 vCPUs (Intel Xeon).", "Our DFT code, r²SCAN+rVV10+SOC single point with band energies, 2 runs (16 atoms, 16 k-points): 15 s (bands at 10 k-points) and 28 s (with a search for the band edges over many further k-points) on 16 vCPUs (Intel Xeon).", "Together these used 28 vCPU-minutes."]}}